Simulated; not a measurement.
{"film": "amorphous In–Zn oxide (In:Zn = 1:3)", "defect": "one added O", "series": "Added O atoms in amorphous In–Zn oxide (In:Zn = 1:3), from site to site", "method": "Plane-wave PAW DFT in our DFT code, at the one k-point (¼, ¼, ¼) and at the film's own fixed lattice. r²SCAN found the structures, with the middle of a smooth cutoff at 330 eV in the searches and then at 540 eV. HSE06, DD-PBE0 and HISS are single points at those structures, at 510 eV. DD-PBE0 has 1/ε∞ = 0.252 of exact exchange, by the film's calculated ε∞, and HISS is a double range-separated hybrid. An even number of electrons was relaxed without spin, and then tested for a lower magnetic state in r²SCAN, but in the hybrids only at a peroxide's saddles with a narrow gap. \"HSE06, relaxed\" is no single point, but has each structure converged again in HSE06. At each charge DFT relaxed starting structures about the site. Where a first round of those gave a form of the wanted sort, with an even number of electrons, a learned potential proposed more. The lowest form of that sort was taken, which needn't be the lowest in the cell. Where hops were searched, it then settled, step by step, into any lower minimum that it reaches with its charge kept, either over less than 0.2 eV or, if that minimum is no hop away, by a way no higher than its lowest hop. The film wasn't annealed about it. At −2 the added O is an oxide ion like the rest, and is taken to be the one that is left over when all O are matched to the perfect film's sites by the least movement. At 0 two O are bonded, as a peroxide. The first starts lay within about 3.5 Å of the chosen O, and were followed wherever they relaxed to. The charge −1, which has one hole within 4.2 Å of the added O, was searched from their forms. A single hole counts as trapped if two atoms have at least 0.45 of its spin in r²SCAN, by Hirshfeld's moments. r²SCAN tends to spread a hole, and to distort the film too little about it. It may find none where a hybrid would, and the hybrids' single points may bind one too weakly. That, or a missed form, would make the correlation energy U too low. So a hole was also relaxed in HSE06 directly, with the metals pushed back from one O near the defect, and the spin set there. It began from r²SCAN's lowest minimum, or from the form with no hole, and r²SCAN's starts may include its result. In \"HSE06, relaxed\", levels and comparisons between sites take the lower of the two forms, unless that hole went over 4.2 Å away. Where it's over 0.1 eV the lower, those comparisons leave out the other methods' values that involve this charge, as a film's means always do. They leave out those values in every method where HSE06's hole didn't stay at the defect, and r²SCAN's lies over 0.2 eV above one that spread or went elsewhere. A formation energy has the Fermi level at the same method's conduction edge, counts O from ½O₂ at rest, and has Kumagai and Oba's correction for a charge's images. A level (q/q′) is the Fermi level at which those charges' lowest forms tie. Unless they say otherwise, levels are counted from the same method's conduction edge in the perfect cell, with its atoms at rest, so a positive one is in the band. The valence edge is that cell's highest filled level, and a level under it means that the holes would rather be in the band. Two charges' forms may lie at different places, and what is calculated from both then includes the energy of that move. The edges are from a 2×2×2 mesh through Γ. Electrons that spread over more than a quarter of the atoms are the band's, and give no value. Atoms' charges and spins, lengths and harmonic wavenumbers are r²SCAN's, the last with all but the defect's own atoms held. A free energy adds the ideal gases, those atoms' modes and an O₂'s spin states, less the chosen O's three modes for each O of the film that those atoms include or replace, and no other change in the film's vibrations or edges. To see whether the glass itself had relaxed, each of r²SCAN's forms was undone and relaxed, which can miss a gain. A form one hop away wasn't, and may include one. It's the end of a hop that was recorded, and others may end lower. In, Ga and Zn count as bonded to O, F or N within 2.65, 2.35 and 2.5 Å, and to Cl within 0.35 more. Two anions are bonded within 2.1 Å, or 2.3 with Cl. A metal's count of O leaves out an added O₂. Its bond to O is broken or made if it passes that length by 0.15 Å on both sides. Coordinates are in Å from the middle of the defect's anions, or from the O that has most of a lone hole, as are a form's distances to the chosen site and to other forms. The film's change leaves out any atom that is added or taken out, with its bonds.", "film's_making": "The film is modelled by 7 cubic, periodic and stoichiometric cells of 153 atoms, with no surface and no hydrogen of their own. A learned potential cooled each from a melt, at 30 K/ps from 1,900 to 700 K, at no pressure. Most compositions were cooled more slowly, but those like this one then tend to crystallise. 3 more of this film's cells were dropped for beginning to crystallise. r²SCAN relaxed the cells to zero pressure, though a cube keeps a shear stress of about 1 GPa, and aged them: it put a vacancy (neutral, and +2) or a proton at each O, or a hydride beside each metal atom, relaxed, undid that and relaxed again, and kept any form that was over 0.04 eV lower with no O–O or metal–metal bond. A wider search can still find lower ones. A sputtered or ALD film isn't made so, and its structure may differ.", "known_errors": "At 30 sites of ten such defects in three compositions, r²SCAN's search was repeated with up to twice the starts and other random shakes. Of their 55 forms, 51 kept their energy within 0.05 eV. The other four differed by 0.3 to 0.5 eV (20 to 35% of r²SCAN's mean gap), two each way, so a search can miss a lower form. In cells four times as large, relaxed again in r²SCAN at the lower cutoff and with no new search, 55 formation energies moved by 0.13 eV, and 39 levels by 0.12 (root mean squares; both about 9% of that gap). Those of charged added O, of two holes and of two trapped electrons moved by up to 0.5. At the same structures, 16 r²SCAN levels differed in VASP by 0.04 eV, and 47 formation energies by 0.08 (root mean squares; 3 and 6% of that gap). From each method's conduction edge, 27 two-electron levels of added O, and of N, F or Cl in an O's place, lay on average 0.60 eV higher in r²SCAN than in the RPA with G₀W₀'s edge, and 0.42 higher in HSE06 (20 and 14% of G₀W₀'s gap). DD-PBE0's and HISS's differed from the RPA's by 2 and 4% of it (root mean squares).", "lab_check": "No energy or level of this defect in an amorphous film was compared with a measurement, so those and their trends with composition are unchecked. We found no sound measured energy of a peroxide of In, Ga or Zn. In crystals, the enthalpies of making Li₂O₂, SrO₂ and BaO₂ from their metals' oxides and O₂ were compared with measured ones, at 298 K and with r²SCAN's harmonic modes. HSE06's were too high by 0.29 eV for each added O (a root mean square; 49% of their size), which misses our bar of 0.2 eV, DD-PBE0's by 49%, HISS's by 41% and r²SCAN's by 27%. HSE06's changes between metals were off by 17% of the measured changes, within our bar of 50%. HSE06's gap of amorphous InGaZnO₄ is 21% under measured ones, and DD-PBE0's and HISS's are 8 to 9% over.", "cell": {"atoms": "In18 Zn54 O81", "side_Å": 12.27, "film's_density_g/cm³": 6.03}, "site": "cell 2, site 141, an O that was chosen at random, apart from its cell's others", "cell's_gap_eV": {"r²SCAN": 0.87, "HSE06": 1.97, "DD-PBE0": 2.68, "HISS": 2.86, "HSE06, relaxed": 2.02}, "calculated_static_permittivity_in_the_correction": 13.3, "charges": [{"charge": "0", "starting_structures": "48", "it_is": "a peroxide ion", "bonds": ["O–O at 1.489 Å"], "its_anions": [{"atom": "O", "its_metals_(and_how_many_O_each_has)": "Zn at 1.94 Å (5 O), Zn at 2.09 Å (5 O), In at 2.42 Å (6 O)", "Bader_charge_e": -0.72}, {"atom": "O", "its_metals_(and_how_many_O_each_has)": "Zn at 2.01 Å (4 O), In at 2.16 Å (6 O), Zn at 2.50 Å (5 O)", "Bader_charge_e": -0.7}], "from_the_chosen_site_Å": 3.41, "film's_change": {"furthest_move": "Zn by 0.49 Å"}, "atoms_within_3.5_Å_xyz": "O 0.64 0.25 -0.28; O -0.64 -0.25 0.28; Zn 1.49 -1.49 -0.08; Zn -0.63 0.57 2.12; In -2.11 0.33 -1.20; Zn 2.11 1.14 0.92; O -0.93 2.31 -0.93; O -0.64 0.35 -2.79; In 0.78 1.83 -2.10; O 0.59 -2.58 -1.37; O 1.23 0.80 2.66; O 1.02 -2.52 1.58; Zn 0.30 -1.29 -2.88; O 2.44 2.04 -0.80; O 3.10 -0.70 0.82; O -1.32 2.38 2.00; O -3.35 0.24 0.62; Zn -0.32 -3.38 0.35", "its_own_atoms'_wavenumbers_cm⁻¹": [851, 510, 462, 348, 301, 240], "formation_energy_eV": {"r²SCAN": 0.71, "HSE06": 0.9, "DD-PBE0": 0.89, "HISS": 0.79, "HSE06, relaxed": 0.89}, "to_add_for_a_free_energy_eV": {"against": "0.2 bar of O₂"}}, {"charge": "−1", "starting_structures": "13, of which 6 spread the hole over many atoms", "its_anions": [{"atom": "O", "its_metals_(and_how_many_O_each_has)": "Zn at 1.96 Å (5 O), Zn at 1.98 Å (5 O), In at 2.19 Å (6 O)", "Bader_charge_e": -0.94, "spin": 0.55}], "atoms_with_at_least_0.1_of_the_hole's_spin": [{"atom": "O", "its_metals_(and_how_many_O_each_has)": "Zn at 1.96 Å (5 O), Zn at 1.98 Å (5 O), In at 2.19 Å (6 O)", "Bader_charge_e": -0.94, "spin": 0.55, "is_the_defect's_own_atom": true}, {"atom": "O", "its_metals_(and_how_many_O_each_has)": "Zn at 1.86 Å (4 O), Zn at 1.89 Å (4 O), In at 2.12 Å (5 O)", "Bader_charge_e": -1.12, "spin": 0.26, "from_the_first_Å": 2.28, "is_the_defect's_own_atom": false}], "from_the_chosen_site_Å": 5.45, "film's_change": {"furthest_move": "Zn by 0.38 Å", "bonds_made": "1 Zn–O"}, "atoms_within_3.5_Å_xyz": "O 0.00 0.00 0.00; Zn -1.22 -1.00 -1.17; Zn -0.54 -0.95 1.65; In -0.70 2.02 -0.47; O 2.06 -0.52 -0.83; O -2.28 0.64 -1.18; O -1.10 -2.46 0.40; O 0.81 2.40 1.01; Zn 2.33 -1.09 0.96; O 1.37 -0.37 2.54; O -2.23 -0.09 2.00; O 0.13 -0.97 -2.84; Zn 0.55 1.49 2.66; O 0.06 2.29 -2.43; Zn 2.99 0.98 -1.44; Zn 0.83 0.75 -3.30", "formation_energy_eV": {"r²SCAN": 0.49, "HSE06": 0.79, "DD-PBE0": 0.47, "HISS": 0.29, "HSE06, relaxed": 0.75}, "of_which_the_images'_correction_in_r²SCAN_eV": 0.1, "the_hole_as_it_relaxed_in_HSE06_directly,_with_that_method's_lengths_and_spins": {"its_anions": [{"atom": "O", "its_metals_(and_how_many_O_each_has)": "Zn at 1.98 Å (5 O), Zn at 2.01 Å (5 O), In at 2.19 Å (6 O)", "spin": 0.64}], "atoms_with_at_least_0.1_of_the_hole's_spin": [{"atom": "O", "its_metals_(and_how_many_O_each_has)": "Zn at 1.98 Å (5 O), Zn at 2.01 Å (5 O), In at 2.19 Å (6 O)", "spin": 0.64, "is_the_defect's_own_atom": true}, {"atom": "O", "its_metals_(and_how_many_O_each_has)": "Zn at 1.87 Å (4 O), Zn at 1.90 Å (4 O), In at 2.11 Å (5 O)", "spin": 0.24, "from_the_first_Å": 2.22, "is_the_defect's_own_atom": false}], "from_the_chosen_site_Å": 5.47, "from_the_other_charges'_forms_Å": {"0": 2.3, "−2": 0.2}, "film's_change": {"furthest_move": "Zn by 0.36 Å", "bonds_made": "1 Zn–O"}, "formation_energy_eV": {"HSE06, relaxed": 0.75}}}, {"charge": "−2", "starting_structures": "39", "it_is": "an oxide ion", "its_anions": [{"atom": "O", "its_metals_(and_how_many_O_each_has)": "Zn at 1.98 Å (5 O), Zn at 1.99 Å (5 O), Zn at 2.03 Å (4 O), In at 2.18 Å (6 O)", "Bader_charge_e": -1.29}], "from_the_chosen_site_Å": 5.55, "film's_change": {"furthest_move": "O by 0.92 Å", "move_over_0.5_Å": "2 O and 1 Zn", "bonds_broken": "2 Zn–O", "bonds_made": "2 In–O and 1 Zn–O"}, "atoms_within_3.5_Å_xyz": "O 0.00 0.00 0.00; Zn -0.77 -0.90 1.58; Zn -1.26 -0.98 -1.20; Zn 1.88 -0.40 0.64; In -0.78 1.96 -0.52; O 0.73 2.39 0.96; O -2.37 0.64 -1.25; O -1.22 -2.46 0.33; O 1.21 -0.35 2.47; O 2.52 -0.65 -1.13; O 0.04 -0.95 -2.88; Zn 0.39 1.54 2.63; O -2.49 -0.13 1.98; O -0.06 2.28 -2.51", "its_own_atoms'_wavenumbers_cm⁻¹": [498, 468, 376], "highest_filled_Kohn–Sham_level,_where_it's_over_the_valence_edge_and_lies_at_the_defect,_from_the_conduction_edge_eV": {"r²SCAN": -0.38, "HSE06": -1.48, "DD-PBE0": -2.19, "HISS": -2.36, "HSE06, relaxed": -1.52}, "formation_energy_eV": {"r²SCAN": 0.14, "HSE06": 0.15, "DD-PBE0": -0.49, "HISS": -0.79, "HSE06, relaxed": 0.11}, "of_which_the_images'_correction_in_r²SCAN_eV": 0.37, "to_add_for_a_free_energy_eV": {"against": "0.2 bar of O₂", "100 °C": 0.39}}], "between_the_charges'_forms_in_r²SCAN_Å": {"0 and −1": 2.3, "0 and −2": 2.3, "−1 and −2": 0.2}, "levels_from_the_conduction_edge_eV": {"(0/−2)": {"r²SCAN": -0.29, "HSE06": -0.37, "DD-PBE0": -0.69, "HISS": -0.79, "HSE06, relaxed": -0.39}, "(0/−1)": {"r²SCAN": -0.23, "HSE06": -0.11, "DD-PBE0": -0.42, "HISS": -0.5, "HSE06, relaxed": -0.13}, "(−1/−2)": {"r²SCAN": -0.35, "HSE06": -0.64, "DD-PBE0": -0.95, "HISS": -1.08, "HSE06, relaxed": -0.64}}, "those_levels_over_the_valence_edge_eV": {"(0/−2)": {"r²SCAN": 0.58, "HSE06": 1.6, "DD-PBE0": 1.99, "HISS": 2.07, "HSE06, relaxed": 1.63}, "(0/−1)": {"r²SCAN": 0.64, "HSE06": 1.86, "DD-PBE0": 2.26, "HISS": 2.36, "HSE06, relaxed": 1.89}, "(−1/−2)": {"r²SCAN": 0.52, "HSE06": 1.34, "DD-PBE0": 1.73, "HISS": 1.78, "HSE06, relaxed": 1.38}}, "correlation_energy_U,_the_second_electron's_level_less_the_first's_eV": {"r²SCAN": -0.12, "HSE06": -0.53, "DD-PBE0": -0.53, "HISS": -0.58, "HSE06, relaxed": -0.51}, "stablest_of_these_charges_at_the_conduction_edge,_before_any_hop": {"r²SCAN": "−2", "HSE06": "−2", "DD-PBE0": "−2", "HISS": "−2", "HSE06, relaxed": "−2"}, "those_methods_agree_on_it": true, "notes": ["At charge −2, this is the form into which it settled while its hops were searched, 0.05 eV under the first search's lowest in r²SCAN."], "note_on_the_runs": "A run of rough relaxations has up to four, with the time of all and the steps of the longest.", "run_times": ["rough r²SCAN relaxations of a search, in our DFT code, 42 runs (153 to 154 atoms): 68 to 1,244 s each on 4 vCPUs (AMD EPYC, Intel Xeon).", "relaxations with a learned potential, and not DFT, 2 runs (154 atoms): 6 to 7 s each on one shared H100.", "r²SCAN relaxation and single point, in our DFT code, 8 runs (153 to 154 atoms): 144 to 423 s each on 8 vCPUs (AMD EPYC, Intel Xeon).", "single points in HSE06, DD-PBE0, HISS, with the search for lower states, in our DFT code, 5 runs (154 atoms): 55 to 110 s each on one H100.", "HSE06 relaxation and single point, in our DFT code, 7 runs (154 atoms): 23 to 55 s each on one H100.", "r²SCAN force constants by finite differences, in our DFT code, 4 runs (153 to 154 atoms): 155 to 501 s each on 8 vCPUs (AMD EPYC, Intel Xeon).", "the molecule O₂ in each method, in our DFT code (2 atoms): 72 s on one H200.", "rough r²SCAN relaxations of a search, in our DFT code (153 atoms): 42 s on 8 vCPUs (AMD EPYC).", "r²SCAN relaxation and single point, in our DFT code (153 atoms): 11 s on one H200.", "single points in HSE06, DD-PBE0, HISS, with the search for lower states, in our DFT code (153 atoms): 33 s on one H200.", "HSE06 relaxation and single point, in our DFT code (153 atoms): 19 s on one H200.", "single points in r²SCAN, HSE06, DD-PBE0, HISS, with the search for lower states, in our DFT code (153 atoms): 89 s on one H200.", "single points in HSE06, with the search for lower states, in our DFT code (153 atoms): 28 s on one H200."]}